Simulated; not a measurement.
{"subject": "Diffusion of one S adatom on Ta(100)", "series": ["Adatoms on Ta(100), in which the adatom changes", "S adatoms on metals' bcc (100) faces, in which the substrate's metal changes"], "substrate": "The cell has Ta₉₆ and one adatom, in 13.18 × 13.18 Å at 90°, and is 23.7 Å high. It was cut from the bcc crystal (a = 3.294 Å in r²SCAN+rVV10), and its lowest 32 atoms are held. The clean slab was relaxed in each semilocal method, also from one random shake, which found nothing lower by over 0.02 eV. No other reconstruction was tried, whatever the real face does.", "method": {"r²SCAN+rVV10": "Plane-wave PAW in the DFT code, with a cutoff of 450 eV (the middle of a smooth one), 3 × 3 k-points centred on Γ, Gaussian smearing of 0.15 eV extrapolated to zero, and a dipole correction. Sites and saddles were run without spin, unless a test of each found a lower magnetic state. Each site and saddle is converged to 0.03 eV/Å on DFT's own forces, and each saddle's DFT curvature along its path is negative or nearly zero, unless a doubt says otherwise. Forces had an SCF tolerance of 1e-6 eV an atom, which is looser than the default. Each energy had the default, and the program's search for lower electronic states.", "PBEsol": "Converged in the same way at its own lattice constant (-0.4%), with a cutoff of 420 eV. Its points began at r²SCAN+rVV10's, and it had no search of its own for other sites or paths.", "RPBE": "Converged in the same way at its own lattice constant (+1.4%), with a cutoff of 420 eV. Its points began at r²SCAN+rVV10's, and it had no search of its own for other sites or paths.", "search": "The learned potential PET-MAD-S v1.6.0, corrected to this case's 12 r²SCAN+rVV10 points, proposed the structures. From 5 unlike places it found 2 sites and traced 1 path between sites. Exchange with the surface's atoms isn't covered. Every energy here is DFT's, but which sites a saddle joins, and the stability of each point in other directions, rest on that corrected potential.", "left_out": "The energies have no zero-point or thermal part, and no spin–orbit coupling. The cell is neutral, and the surface has no defects but those named."}, "known_errors": ["Against 87 measured barriers on flat faces, mostly of metals, r²SCAN+rVV10's median error is 26% (0.08 eV), more often too high than too low, which misses our mark of 20%. Between cases that share an adatom or a substrate and differ by over 0.1 eV, it has the right order in 169 of 186 pairs, with a mean error of 47% of the mean difference. The measurements have errors too, and those of different laboratories sometimes differ severalfold. On the 67 that all three have, the median errors are 25% in r²SCAN+rVV10, 26% in PBEsol and 19% in RPBE.", "Against 26 measured adsorption energies of metal atoms, nearly all on metals, r²SCAN+rVV10's median error is 26% (0.53 eV; always guessing the measured median gives 15%), and it binds too strongly in 21. That misses our mark of 10%.", "A harder search from other starts, begun on another potential, was made for 24 random cases of this sort. It changed none of 31 barriers by over 0.03 eV, and 2 more had a value in only one of the searches. Rearranged structures are only met by chance, and it met one over 0.1 eV below the usual search's lowest in 1 of those cases. In one its lowest site was 1.6 eV (20%) higher.", "In 15 random cases on flat metals, two more layers with a finer k-mesh and more vacuum changed barriers by a mean of 0.01 eV (2% of their mean size) and at most 0.03 eV, and adsorption energies by a mean of 0.04 eV (1% or less of their mean size) and at most 0.14 eV. In 1 case the larger cell gave no barrier. In one more the two cells' lowest sites were unlike structures, 2.8 eV apart.", "In 11 random cases on flat metals, a wider cell changed barriers by a mean of 0.01 eV (3% of their mean size) and at most 0.07 eV, and adsorption energies by a mean of 0.04 eV (1% of their mean size) and at most 0.11 eV. In one more the two cells' lowest sites were unlike structures, 1.1 eV apart."], "meanings": "An adsorption energy is from the clean slab and the free atom, and is negative where the atom binds. A barrier for hopping is the highest saddle on the lowest route that was found from the adatom's lowest site to a copy of it, less that site's energy. A structure counts as rearranged, and not as a site, if an atom of the slab has left its place, or if the adatom lies over 2 Å below where it would touch the slab from above (by covalent radii).", "energies_eV": {"barrier for hopping, in the easiest direction": {"r²SCAN+rVV10": 1.472, "PBEsol": 1.491, "RPBE": 1.158}, "adsorption energy": {"r²SCAN+rVV10": -7.535, "PBEsol": -7.621, "RPBE": -6.602}}, "agreement_between_methods": ["The barrier for hopping spans 0.333 eV among these 3 methods, or 24% of their mean size.", "The adsorption energy spans 1.019 eV among these 3 methods, or 14% of their mean size.", "They agree on the sign of each energy that more than one of them gives."], "rates_per_second": {"about": "At 25, 100, 250 and 400 °C, for crossing one copy of that saddle from the site that its barrier counts from, by transition-state theory with no tunnelling or recrossing. Every method takes r²SCAN+rVV10's prefactors, which treat the adatom alone, on a held slab, as a quantum harmonic oscillator. The prefactors haven't been checked against measurements, and an error of 0.1 eV in a barrier changes a rate 49-fold at 25 °C and 5.6-fold at 400 °C.", "hopping, in the easiest direction": {"prefactor": "7.4e12, 7.3e12, 7.2e12, 7.2e12 (from vibrations of 7.3, 7.3 and 8.0 THz at the site, and 6.1 and 9.7 THz across the saddle)", "r²SCAN+rVV10": "9.8e-13, 9.6e-8, 4.8e-2, 6.9e1", "PBEsol": "4.7e-13, 5.3e-8, 3.1e-2, 4.9e1", "RPBE": "2.0e-7, 1.7e-3, 5.1e1, 1.5e4", "fastest_over_slowest": "4.3e5, 3.1e4, 1.6e3, 3.1e2"}}, "routes_in_r²SCAN+rVV10": {"barrier for hopping, in the easiest direction": "Routes of this height span the whole plane. On the corrected potential one of them has 1 move, of 3.3 Å, and advances by (0.0, -3.3) Å."}, "sites_and_saddles_in_r²SCAN+rVV10": {"lowest site": {"place": "a fourfold hollow", "nearest_neighbours_A": "4 Ta at 2.56, 1 Ta at 2.65", "height_over_the_clean_slab's_outermost_atom_A": 1.13, "most_displaced_atom_of_the_slab": "Ta, by 0.07 Å", "adatom's_Bader_charge_e": -1.3, "adatom's_Hirshfeld_moment_muB": 0.0, "change_in_the_work_function_eV": -0.07, "atoms_around_the_adatom_A": "S 0.00 0.00 0.00; Ta -1.65 -1.65 -1.08; Ta -1.65 1.65 -1.08; Ta 1.65 1.65 -1.08; Ta 1.65 -1.65 -1.08; Ta 0.00 0.00 -2.65; Ta -3.29 0.00 -2.56; Ta 0.00 3.29 -2.56; Ta 0.00 -3.29 -2.56; Ta 3.29 0.00 -2.56"}, "saddle of the hop": {"energy_over_the_lowest_site_eV": 1.472, "place": "0.3 Å from a bridge", "nearest_neighbours_A": "2 Ta at 2.41", "height_over_the_clean_slab's_outermost_atom_A": 2.01, "most_displaced_atom_of_the_slab": "Ta, by 0.21 Å", "adatom's_Bader_charge_e": -1.07, "adatom's_Hirshfeld_moment_muB": 0.0, "change_in_the_work_function_eV": 0.09, "adatom's_rough_share_of_the_motion_along_the_path": 0.95, "atoms_around_the_adatom_A": "S 0.00 0.00 0.00; Ta -1.53 0.32 -1.84; Ta 1.53 0.32 -1.84; Ta 0.00 -1.30 -3.51; Ta 1.62 -2.96 -2.03; Ta -1.62 -2.96 -2.03; Ta 0.00 1.95 -3.48"}, "other site 1": {"energy_over_the_lowest_site_eV": 1.468, "place": "a bridge", "nearest_neighbours_A": "2 Ta at 2.41", "height_over_the_clean_slab's_outermost_atom_A": 2.05, "most_displaced_atom_of_the_slab": "Ta, by 0.22 Å", "adatom's_Bader_charge_e": -1.07, "adatom's_Hirshfeld_moment_muB": 0.0, "change_in_the_work_function_eV": 0.1, "atoms_around_the_adatom_A": "S 0.00 0.00 0.00; Ta -1.52 0.01 -1.87; Ta 1.52 0.01 -1.87; Ta 0.00 -1.62 -3.54; Ta 0.00 1.64 -3.54; Ta 1.62 -3.27 -2.07; Ta -1.62 -3.27 -2.07; Ta 1.62 3.29 -2.07; Ta -1.62 3.29 -2.07"}}, "clean_surface": {"work_function_eV": {"r²SCAN+rVV10": 3.9, "PBEsol": 3.87, "RPBE": 3.62}, "top_layer's_d_band_centre_from_the_Fermi_level_eV": {"r²SCAN+rVV10": {"Ta": 0.92}}}, "free_atom": {"moment_muB": {"r²SCAN+rVV10": 2.0, "PBEsol": 2.0, "RPBE": 2.0}}, "run_times": ["r²SCAN+rVV10 relaxation of a bulk metal in the DFT code (1 atoms): 12 s on 8 vCPUs (AMD EPYC).", "r²SCAN+rVV10 relaxation of a clean slab (96 atoms): 1,426 s on 16 vCPUs (AMD EPYC).", "search for sites and paths on the learned potential PET-MAD-S v1.6.0 (97 atoms): 87 s on 8 vCPUs (AMD EPYC).", "r²SCAN+rVV10 single points that steer the search in the DFT code (97 atoms): 29 s on one H100.", "search for sites and paths on the learned potential PET-MAD-S v1.6.0, corrected to the DFT points so far, 2 runs (97 atoms): 138 to 157 s each on 8 vCPUs (AMD EPYC, Intel Xeon).", "r²SCAN+rVV10 points that settle a minimum, and its search for lower states, in the DFT code, 2 runs (97 atoms): 82 to 95 s each on one H100.", "r²SCAN+rVV10 points that settle a saddle, and its search for lower states, in the DFT code (97 atoms): 108 s on one H100.", "r²SCAN+rVV10 single point of a clean slab, with the search for lower states, in the DFT code (96 atoms): 3,203 s on 16 vCPUs (AMD EPYC).", "r²SCAN+rVV10 states of a free atom in the DFT code (1 atoms): 236 s on 8 vCPUs (AMD EPYC).", "r²SCAN+rVV10 single points for the adatom's vibrations in the DFT code, 2 runs (97 atoms): 43 to 44 s each on one H100.", "PBEsol relaxation of a bulk metal in the DFT code (1 atoms): 8 s on 8 vCPUs (AMD EPYC).", "PBEsol relaxation of a clean slab, 2 runs (96 atoms): 50 to 502 s each on 16 vCPUs (AMD EPYC).", "PBEsol single point of a clean slab, with the search for lower states, in the DFT code (96 atoms): 601 s on 16 vCPUs (AMD EPYC).", "PBEsol states of a free atom in the DFT code (1 atoms): 37 s on 8 vCPUs (AMD EPYC).", "PBEsol points that settle a minimum, and its search for lower states, in the DFT code (97 atoms): 53 s on one H100.", "PBEsol points that settle a saddle, and its search for lower states, in the DFT code (97 atoms): 51 s on one H100.", "RPBE relaxation of a bulk metal in the DFT code (1 atoms): 9 s on 8 vCPUs (AMD EPYC).", "RPBE relaxation of a clean slab, 2 runs (96 atoms): 108 to 612 s each on 16 vCPUs (AMD EPYC, Intel Xeon).", "RPBE single point of a clean slab, with the search for lower states, in the DFT code (96 atoms): 774 s on 16 vCPUs (Intel Xeon).", "RPBE states of a free atom in the DFT code (1 atoms): 31 s on 8 vCPUs (AMD EPYC).", "RPBE points that settle a minimum, and its search for lower states, in the DFT code (97 atoms): 64 s on one H100.", "RPBE points that settle a saddle, and its search for lower states, in the DFT code (97 atoms): 83 s on one H100."]}